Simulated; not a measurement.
{"formula": "Li3RaSb2", "space_group": "C2/m", "property": "spin–orbit splittings at the band edges", "method": {"name": "r²SCAN with spin–orbit coupling", "program": "dft", "known_error": "In our tests on 11 semiconductors with no atom heavier than tellurium, r²SCAN's split-off energies were typically 5% under the measured ones (in Carrier and Wei, arXiv:cond-mat/0403409), while its gaps are usually too narrow, and its spin splittings have had only one test against measurement (Sakano et al., arXiv:1205.3005)."}, "notes": ["The bands, and so the gap, were made self-consistent with spin–orbit coupling, with no atom moved.", "The crystal has an inversion, which with time reversal keeps every level twofold, so no band's spins are split.", "Coordinates of k are in the reciprocal axes of the conventional cell.", "The remaining notes are on the crystal's structure and ground state.", "Nearly all the compounds of Ra from which the hull is built are copies of like elements' compounds, so a missing competing phase is likelier than usual."], "caution": "The crystal's structure or ground state is in some doubt; see the notes after the results.", "structure": {"cell": {"a": 17.16, "b": 4.826, "c": 8.455, "beta": 114.11}, "sites": [["Li", "4i", 0.0242, 0, 0.3513], ["Li", "4i", 0.3143, 0, 0.5448], ["Li", "4i", 0.3968, 0, 0.3148], ["Ra", "4i", 0.1519, 0, 0.0838], ["Sb", "4i", 0.1764, 0, 0.6586], ["Sb", "4i", 0.4798, 0, 0.8181]], "relaxed_in": "r²SCAN+rVV10", "starting_structure": "a guess, made by putting other elements into another crystal's structure, with its cell estimated from like compounds, by learned potentials and a fit to DFT's volumes"}, "values": {"r²SCAN_gap_without_the_coupling_eV": 0.3, "r²SCAN_gap_with_the_coupling_eV": 0.21, "valence_top_at": "near k = (0.18, 0, −0.42)", "conduction_bottom_at": "zone-boundary point k = (0.5, 0.5, −0.5)", "valence_spin_splitting_meV": 0, "valence_spin_splitting_coefficient_α_eV_Å": 0, "conduction_spin_splitting_meV": 0, "conduction_spin_splitting_coefficient_α_eV_Å": 0}, "ground_state": {"method": "r²SCAN+rVV10", "program": "dft", "energy_above_hull_meV_per_atom": 17, "magnetic_order": "none"}, "notes_on_the_results": {"notes": ["Without the coupling, neither edge is a threefold level that lies clear of the other bands, so no split-off energy is given.", "The remaining notes are on the crystal's structure and ground state.", "In r²SCAN+rVV10, a gap as narrow as this crystal's is often half the real one, or less."]}, "run_times": {"this_property": ["r²SCAN single point, 2 runs (12 atoms): 23 s (36 k-points) and 50 s (135 k-points) on 4 vCPUs (Intel Xeon).", "r²SCAN single point with band energies, 2 runs (12 atoms, 80 k-points): 15 s (bands at 43 k-points) and 26 s (bands at 114 k-points) on 16 vCPUs (Intel Xeon).", "r²SCAN+SOC single point with band energies (12 atoms, 48 k-points, with a search for the band edges over many further k-points): 11 min on 16 vCPUs (Intel Xeon).", "Together these used 3.2 vCPU-hours."]}}